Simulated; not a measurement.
{"formula": "RbMgF3", "space_group": "P6_3/mmc", "property": "electric field gradients and quadrupole couplings", "method": {"name": "r²SCAN", "program": "dft", "known_error": "In our tests on 74 crystals, 83 quadrupole couplings of various elements lay typically 10% from the measured ones, and within 25% four times in five, though small ones can be far off."}, "notes": ["The gradients are for atoms at rest. Vzz is the tensor's principal value of largest size. A coupling is the size of eQVzz/h, for the isotope's tabulated quadrupole moment Q (Stone, IAEA, INDC(NDS)-0833, 2021). A site's number counts its element's sites in the structure's order.", "The remaining notes are on the crystal's structure and ground state.", "The gap of a halide in r²SCAN is typically 25 to 35% too narrow, by our tests."], "caution": "Some of these results are doubtful; see the notes after them.", "values": {"sites": {"Rb1": {"Vzz_1e21_V_per_m2": 1.36, "asymmetry": 0.0, "isotope": "87Rb", "quadrupole_coupling_size_MHz": 4.39, "highest_NQR_line_MHz": 2.2}, "Rb2": {"Vzz_1e21_V_per_m2": 0.035, "asymmetry": 0.0, "isotope": "87Rb", "quadrupole_coupling_size_MHz": 0.112, "highest_NQR_line_MHz": 0.056}, "Mg1": {"Vzz_1e21_V_per_m2": 0.33, "asymmetry": 0.0, "Vzz_axis": "along c", "isotope": "25Mg", "quadrupole_coupling_size_MHz": 1.61, "highest_NQR_line_MHz": 0.482}, "Mg2": {"Vzz_1e21_V_per_m2": -0.26, "asymmetry": 0.0, "Vzz_axis": "along c", "isotope": "25Mg", "quadrupole_coupling_size_MHz": 1.23, "highest_NQR_line_MHz": 0.369}, "F1": {"Vzz_1e21_V_per_m2": -2.64, "asymmetry": 0.81}, "F2": {"Vzz_1e21_V_per_m2": 5.13, "asymmetry": 0.0}}}, "structure": {"cell": {"a": 5.827, "c": 14.191}, "sites": [["Rb", "2b", 0, 0, 0.25], ["Rb", "4f", "1/3", "2/3", 0.0977], ["Mg", "2a", 0, 0, 0], ["Mg", "4f", "1/3", "2/3", 0.6528], ["F", "6h", 0.5202, 0.0404, 0.25], ["F", "12k", 0.1659, 0.3318, 0.5797]], "relaxed_in": "r²SCAN", "starting_structure": "a calculated one from the Materials Project"}, "ground_state": {"method": "r²SCAN", "program": "dft", "energy_above_hull_meV_per_atom": 0, "magnetic_order": "none"}, "notes_on_the_results": {"notes": ["Where the asymmetry is near 1, Vzz's sign and axis say little."]}, "run_times": {"this_property": ["r²SCAN single point with electric field gradients (30 atoms, 147 k-points): 7 s on 16 vCPUs (AMD EPYC)."]}}